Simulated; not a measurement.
{"formula": "BaB2Se6", "space_group": "Cmce", "property": "point defect", "of": {"defect": "Cl on Se's site", "site": ["Se", "16g", 0.208, 0.1853, 0.5921]}, "method": {"name": "HSE06 supercell at one k-point, with the atoms held where r²SCAN left them after a search in PBEsol, and corrected for its size", "program": "VASP 6.6.1, with our DFT code for the band gap and the permittivities, and pydefect 0.10.1 for the correction"}, "notes": ["Only the nearest neighbours are listed, so longer bonds may be left out.", "The remaining notes are on the crystal's structure and ground state.", "The gap in r²SCAN is typically 20 to 30% too narrow, by our tests."], "caution": "Some of these results are doubtful; see the notes after them.", "values": {"host_band_gap_eV": 2.71, "stable_charges": [1, 0, -1], "transition_levels": [{"charges": "+1/0", "above_valence_band_eV": 1.02, "below_conduction_band_eV": 1.7}, {"charges": "0/-1", "above_valence_band_eV": 1.04, "below_conduction_band_eV": 1.67}]}, "structure": {"cell": {"a": 11.398, "b": 7.715, "c": 10.515}, "sites": [["Ba", "4a", 0, 0, 0], ["B", "8d", 0.3867, 0, 0], ["Se", "8f", 0, 0.0993, 0.3634], ["Se", "16g", 0.208, 0.1853, 0.5921]], "relaxed_in": "r²SCAN", "starting_structure": "a measured one from the Crystallography Open Database"}, "ground_state": {"method": "r²SCAN", "program": "our DFT code", "energy_above_hull_meV_per_atom": 4, "magnetic_order": "none"}, "notes_on_the_results": {"notes": ["Charges from +1 to −1 were calculated, in a supercell of 54 atoms whose images lie 10.5 Å apart. There, at one mean-value k-point, away from Γ, VASP relaxed twelve defect structures with PBEsol, and then, with r²SCAN, the best at each charge that the defect held. A relaxation stops, often at its first step in the second functional, once it is predicted to gain under 4 meV more in the first or 8 meV in the second, and that gain is counted. One that runs out of steps may have up to 50 meV left. The size correction (after Kumagai and Oba) uses a static permittivity taken as 10.9 to 18.0 by axis. In our DFT code's perturbation theory with r²SCAN a polar vibration is too near zero in frequency to fix the permittivity, and that vibration is taken as real and very soft. Of two sites it is on the one that is lowest at a charge of +1, by 0.01 eV in PBEsol. Its other charges were started only there, and on another site its levels may differ.", "VASP then ran HSE06 on three of the defect's structures and on the perfect cell, with the atoms held. Those are the states that were stable in r²SCAN or might become so, and the hybrid hasn't tested any other charge. The valence-band top is the perfect cell's highest level, moved by r²SCAN's step from its k-point to the true top, and the gap of 2.7 eV is HSE06's by our DFT code.", "As the Fermi level rises through the gap, the defect's charge goes from +1 to 0, then −1. (+1/0) lies 1.02 eV above the valence-band top and 1.70 eV below the conduction-band bottom. (0/−1) lies 1.04 eV above the valence-band top and 1.67 eV below the conduction-band bottom.", "Counting from the valence-band top, the study from r²SCAN's energies, in the same gap, has (+1/0) at 0.91 eV; (0/−1) at 1.04 eV.", "At a charge of +1, it has 1 B at 1.88 Å, where Se had 1 B at 2.04 Å and 1 Se at 2.38 Å (of which 1 Se is now 3.08 Å away), and one Se atom has moved 0.9 Å away from the defect's site. At a charge of 0, with one unpaired electron and 65% of the atoms' spin on one Se, it has 1 B at 1.87 Å, where Se had 1 B at 2.04 Å and 1 Se at 2.38 Å (of which 1 Se is now 2.98 Å away), and lies 0.3 Å off the site. At a charge of −1, it has 1 B at 1.85 Å, where Se had 1 B at 2.04 Å and 1 Se at 2.38 Å (of which 1 Se is now 3.21 Å away), and lies 0.6 Å off the site.", "The charge 0 is stable by only 0.01 eV, which is within this method's error, so it may not be stable at all. HSE06 often makes so wide a gap too narrow, by a few tenths of an eV or, in the widest, by over 2 eV, so levels may lie further from one edge or both than is given, and one just inside the true gap may be missed."], "on_the_method": {"known_error": "Twenty donors' levels were 0.13 eV from measured ones on average, but the eight deeper than 0.1 eV were 0.3 off and the worst 1.2."}}, "run_times": {"this_property": ["Our DFT code, r²SCAN single point, 2 runs (18 atoms): 11 s (24 k-points) and 25 s (96 k-points) on 4 vCPUs (AMD EPYC).", "Our DFT code, HSE06 single point with band energies (18 atoms, 24 k-points, bands at 3 k-points): 4.5 min on 16 vCPUs (AMD EPYC).", "Our DFT code, r²SCAN single point with band energies (18 atoms, 63 k-points, bands at 4 k-points): 19 s on 4 vCPUs (AMD EPYC).", "Our DFT code, r²SCAN DFPT Γ-point phonons, permittivity and Born charges with their ground state (18 atoms, 32 k-points, further k-points of its own for the field's response): 1.8 min on 16 vCPUs (AMD EPYC).", "Our DFT code, r²SCAN DFPT Γ-point phonons with their ground state (18 atoms, 144 k-points): 2.5 min on 16 vCPUs (AMD EPYC).", "pydefect, finite-size charge corrections, 13 runs: 2 to 3 s each on 4 vCPUs (Intel Xeon), summing to 27 s.", "Its runs, timed or not, include those on the perfect crystal, and the semilocal search for the defect's structures."]}}